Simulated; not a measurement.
{"formula": "AgRhS2", "space_group": "P2_1/m", "property": "phonon spectrum", "method": {"name": "harmonic phonons by finite displacements in r²SCAN", "program": "The DFT code for the forces and phonopy 4.13 for the interpolation, with our own scripts for the force constants and sums", "known_error": "In our tests of r²SCAN on insulators without moments, the highest optical frequency at Γ, without any longitudinal shift, was typically 1.3% from the measured one (91 crystals) and the entropy at 298 K 1.2% (62), with nine in ten within about 6 and 4%, but one soft polar mode was 30% too low."}, "notes": ["The force constants are from frozen waves at 8 distinct wavevectors, on a superlattice that is at least 7 Å across.", "The LO–TO splitting is from Born charges and ε∞ found by perturbation theory with r²SCAN.", "On a superlattice under 10 Å across the displacements may be off by 5% or more, since it has few of the long waves on which they rest.", "The sums over the modes are given whether or not the crystal survives to each temperature, and leave out anharmonicity and thermal expansion.", "An instability between the calculated wavevectors could be missed, as could a weak one to a uniform strain.", "The Debye temperature is that of a Debye spectrum with the same mean frequency, and can lie far from the usual one, which rests on the sound waves.", "The dispersion's lines are in the reciprocal axes of the conventional cell, and run from Γ up to the wave that doubles the primitive cell. A point with * is interpolated, which is least sure for the lowest branches, and can make a real mode imaginary. At ζ = 0 the longitudinal modes have their shift for that direction. On a superlattice under 10 Å across, a low mode with * can be off by half or more, as one was in our test of HfVGe.", "Wavevectors q are in the reciprocal axes of the conventional cell.", "The remaining notes are on the crystal's structure and ground state.", "r²SCAN puts Cu's and Ag's filled d levels too high, so such a compound's gap is typically 0.6 to 1.1 eV too narrow, and can close."], "structure": {"cell": {"a": 6.127, "b": 3.534, "c": 7.43, "beta": 105.97}, "sites": [["Ag", "2e", 0.2211, 0.25, 0.001], ["Rh", "2e", 0.7501, 0.25, 0.4971], ["S", "2e", 0.1362, 0.25, 0.6691], ["S", "2e", 0.3576, 0.25, 0.333]], "relaxed_in": "r²SCAN", "starting_structure": "a calculated one from the Open Quantum Materials Database"}, "values": {"has_imaginary_modes": false, "highest_frequency_cm-1": 410, "optical_frequencies_at_gamma_cm-1": [31, 50, 64, 65, 123, 162, 190, 190, 248, 284, 293, 293, 322, 326, 342, 362, 363, 366, 374, 379, 397], "frequencies_at_zone_boundary_cm-1": {"q = (1/2, 1/2, 1/2)": [16, 16, 48, 48, 123, 123, 162, 162, 190, 190, 249, 249, 284, 284, 322, 322, 327, 327, 340, 340, 366, 366, 374, 374], "q = (0, 1/2, 1/2)": [19, 19, 50, 50, 130, 130, 161, 161, 182, 182, 228, 228, 284, 284, 322, 322, 335, 335, 340, 340, 350, 350, 381, 381], "q = (0, 0, 1/2)": [21, 22, 43, 52, 54, 54, 129, 131, 145, 160, 173, 249, 292, 299, 299, 312, 332, 340, 351, 355, 356, 361, 380, 410], "q = (1/2, 1/2, 0)": [33, 33, 52, 52, 128, 128, 160, 160, 173, 173, 250, 250, 291, 291, 312, 312, 331, 331, 341, 341, 351, 351, 380, 380], "q = (0, 1/2, 0)": [35, 35, 45, 45, 110, 110, 175, 175, 180, 180, 227, 227, 285, 285, 314, 314, 333, 333, 337, 337, 369, 369, 370, 370], "q = (1/2, 0, 1/2)": [36, 50, 52, 55, 97, 101, 106, 110, 149, 151, 175, 179, 298, 299, 308, 309, 333, 334, 347, 349, 363, 366, 400, 400], "q = (1/2, 0, 0)": [36, 45, 49, 49, 76, 79, 104, 109, 159, 162, 184, 185, 291, 300, 302, 303, 341, 342, 346, 347, 372, 376, 394, 394]}, "dispersion_cm-1": {"(ζ, 0, 0)": {"ζ = 0": [0, 0, 0, 31, 50, 64, 65, 123, 162, 190, 190, 248, 284, 293, 293, 322, 326, 342, 363, 365, 366, 374, 379, 397], "ζ = 1/8*": [12, 18, 28, 35, 50, 67, 69, 121, 158, 188, 189, 242, 287, 293, 294, 314, 333, 341, 361, 363, 365, 377, 379, 398], "ζ = 1/4*": [26, 33, 36, 49, 50, 74, 91, 112, 145, 184, 187, 224, 293, 293, 297, 306, 338, 339, 355, 358, 367, 378, 383, 398], "ζ = 3/8*": [34, 42, 45, 49, 59, 87, 97, 125, 127, 179, 185, 199, 292, 299, 301, 301, 339, 342, 348, 352, 370, 377, 389, 397], "ζ = 1/2": [36, 45, 49, 49, 76, 79, 104, 109, 159, 162, 184, 185, 291, 300, 302, 303, 341, 342, 346, 347, 372, 376, 394, 394]}, "(0, ζ, 0)": {"ζ = 0": [0, 0, 0, 31, 50, 64, 65, 123, 162, 190, 190, 248, 284, 293, 293, 322, 326, 342, 362, 366, 366, 374, 379, 397], "ζ = 1/8*": [22, 33, 40, 42, 49, 72, 93, 126, 175, 188, 189, 242, 287, 292, 295, 319, 329, 341, 359, 361, 365, 373, 378, 392], "ζ = 1/4*": [38, 39, 43, 44, 62, 104, 129, 155, 182, 187, 203, 228, 289, 292, 298, 316, 334, 337, 351, 356, 360, 371, 375, 383], "ζ = 3/8*": [37, 38, 43, 45, 86, 126, 142, 177, 183, 203, 207, 226, 286, 288, 304, 323, 325, 334, 343, 349, 361, 369, 371, 376], "ζ = 1/2": [35, 35, 45, 45, 110, 110, 175, 175, 180, 180, 227, 227, 285, 285, 314, 314, 333, 333, 337, 337, 369, 369, 370, 370]}, "(0, 0, ζ)": {"ζ = 0": [0, 0, 0, 31, 50, 64, 65, 123, 162, 190, 192, 248, 284, 293, 293, 322, 326, 342, 362, 363, 366, 374, 380, 397], "ζ = 1/8*": [7, 7, 33, 38, 51, 62, 64, 124, 162, 188, 189, 248, 285, 294, 294, 319, 329, 340, 361, 362, 364, 374, 376, 400], "ζ = 1/4*": [14, 14, 38, 52, 59, 60, 74, 125, 161, 179, 182, 248, 287, 296, 296, 316, 333, 337, 358, 359, 360, 369, 377, 405], "ζ = 3/8*": [19, 19, 42, 53, 54, 56, 107, 127, 160, 162, 176, 249, 290, 298, 298, 313, 333, 337, 354, 356, 357, 363, 379, 409], "ζ = 1/2": [21, 22, 43, 52, 54, 54, 129, 131, 145, 160, 173, 249, 292, 299, 299, 312, 332, 340, 351, 355, 356, 361, 380, 410]}}, "density_of_states": {"bin_width_cm-1": 25, "percent_of_modes": [1, 13, 5, 2, 5, 5, 6, 8, 2, 4, 0, 9, 8, 14, 13, 6, 1]}, "mean_frequency_cm-1": 228, "mean_frequency_by_element_cm-1": {"Ag": 83, "Rh": 205, "S": 313}, "debye_temperature_of_the_mean_frequency_K": 438, "widest_gap_cm-1": 34, "branch_groups": [{"branches": 12, "range_cm-1": [0, 250], "kinetic_energy_percent": {"Ag": 48, "Rh": 39, "S": 13}}, {"branches": 12, "range_cm-1": [284, 410], "kinetic_energy_percent": {"S": 87, "Rh": 11}}], "zero_point_energy_meV_per_atom": 42.5, "vibrational_free_energy_meV_per_atom": {"50 K": 42, "100 K": 38, "200 K": 21, "298 K": -6, "600 K": -128, "1000 K": -347}, "vibrational_entropy_J_per_K_mol_atoms": {"50 K": 4.7, "100 K": 10.7, "200 K": 21.6, "298 K": 30.0, "600 K": 46.3, "1000 K": 58.8}, "isochoric_heat_capacity_J_per_K_mol_atoms": {"50 K": 6.1, "100 K": 11.9, "200 K": 19.3, "298 K": 22.1, "600 K": 24.2, "1000 K": 24.7}, "isochoric_specific_heat_at_298_K_J_per_g_K": 0.321, "mean_on_site_force_constant_N_per_m": {"Ag": 79, "Rh": 295, "S": 195}, "rms_displacement_along_one_axis_at_298_K_Å": {"Ag": 0.174, "Rh": 0.069, "S": 0.078}, "rms_displacement_along_one_axis_at_0_K_Å": {"Ag": 0.054, "Rh": 0.032, "S": 0.044}, "rms_displacement_by_axis_at_298_K_Å": {"Ag": {"a": 0.186, "b": 0.225, "c": 0.089}, "Rh": {"a": 0.068, "b": 0.065, "c": 0.07}, "S": {"a": 0.08, "b": 0.077, "c": 0.074}}}, "ground_state": {"method": "r²SCAN", "program": "dft", "energy_above_hull_meV_per_atom": 0, "magnetic_order": "none"}, "notes_on_the_results": {"notes": ["The optical frequencies at Γ are without the shift of the longitudinal modes, which takes none above the highest.", "The zone's boundary is listed only where a wave doubles the cell. The softest mode there has 98% of its kinetic energy on Ag, and moves the atoms mostly along b. Ag moves furthest."]}, "run_times": {"this_property": ["r²SCAN single point, 17 runs (8 atoms, 192 k-points): 14 to 25 s each on 4 vCPUs (AMD EPYC), summing to 6.7 min.", "r²SCAN single point, 48 runs (16 atoms, 96 k-points): 9 to 21 s each on 16 vCPUs (AMD EPYC), summing to 11 min.", "r²SCAN DFPT permittivity and Born charges with their ground state (8 atoms, 144 k-points, further k-points of its own for the field's response): 38 s on 16 vCPUs (AMD EPYC).", "phonopy, phonon spectrum and thermal properties from given force constants (8 atoms): 2 s on 4 vCPUs (AMD EPYC).", "phonopy, phonon density of states from given force constants (8 atoms): 1 s on 4 vCPUs (AMD EPYC).", "phonopy, phonon dispersion from given force constants (8 atoms): 2 s on 4 vCPUs (AMD EPYC).", "Together these used 3.6 vCPU-hours."]}}